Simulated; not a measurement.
{"title": "CF₂ inserting into the Ge–Ge back bond of (*Ge)₂(*GeH)GeH, on Ge(100)-(2×1), with one H on each dimer atom", "sort": "insertion into a back bond", "process": "chemical etching, by neutral molecules or atoms in a vacuum, with no ions, light or solvent", "equation": "(*Ge)₂(*GeH)GeH + CF₂(g) → (*Ge)(*GeH)GeH–CF₂–*Ge", "notation": "A star marks an atom that is bound to the rest of the solid, a dot a dangling bond, and (g) one molecule or atom in the gas.", "surface": "Ge(100)-(2×1), with one H on each dimer atom.", "molecules": ["CF₂, difluorocarbene"], "series": [{"series": "An insertion into one of a surface atom's bonds (the surface: Ge(100)-(2×1), with one H on each dimer atom; the site: 1; the bond: to *Ge (a back bond); the atom's end groups: H; the atom's bonds to the solid: 3)", "what_changes": "the etchant", "here": "CF₂"}, {"series": "An insertion into one of a surface atom's bonds (the etchant: CF₂; the surface: Ge(100)-(2×1), with one H on each dimer atom; the site: 1; the atom's end groups: H; the atom's bonds to the solid: 3; the kind of bond: one to the solid)", "what_changes": "the bond", "here": "to *Ge (a back bond)"}, {"series": "An insertion into one of a surface atom's bonds (the etchant: CF₂; the atom's end groups: H; the atom's bonds to the solid: 3; the kind of bond: one to the solid)", "what_changes": "the surface and its site, and where an atom has unlike bonds the one that breaks", "here": "Ge(100)-(2×1), with one H on each dimer atom; site 1; (*Ge)₂(*GeH)GeH; bond to *Ge (a back bond)"}], "method": {"slab": "The slab was cut from the bulk crystal, with 7 atomic layers and an H-capped back. The lowest 2 layers and their H are held. For this record DFT relaxed all but the 32 held atoms of the slab's 80 (Ge₅₆H₂₄), in a periodic cell of 11.31 by 11.31 Å at 90° (1.28 nm²) that is 25 Å high. The cell's sides and the held atoms' places were set beforehand, with our DFT code, another plane-wave PAW code.", "dft": "Plane-wave PAW DFT in VASP 6.6.1, with a cutoff of 500 eV, a 2×2 mesh of k-points shifted from Γ by 0.5 and 0.5 of a step, Gaussian smearing of 0.01 eV and a dipole correction. Each gas is one molecule in a box, at the same cutoff. The PAW datasets are VASP's C_GW_new, F_GW_new, Ge_GW, Ge_d and H_GW, whose projectors are applied in real space on slabs. Of an element's two, the one with the d shell as valence is for its atoms in the bonds that the search named, those that leave, those bound to N, O or F before the step, and a gas's. Structures were converged on r²SCAN+rVV10's own forces, to 0.03 eV/Å unless a doubt says otherwise, by our optimiser, in which a learned potential only chooses the next point. Each energy is then a single point from a fresh start, with its total moment held at a whole number. Where a closed shell on a slab had orbitals that polarise easily, or a narrow gap, a start with opposed moments was tried too, and a triplet if that won, if the gap was narrow or, in r²SCAN+rVV10, if one atom had filled and empty levels close together. A molecule with a small gap was tried at other total moments. Other methods began from r²SCAN+rVV10's moments, and on a slab kept an open shell's total. The lowest state is given, and that search can miss a lower one. The values in HSE06-D3(BJ), rev-vdW-DF2 and RPBE are such single points on r²SCAN+rVV10's structures, and not those methods' own minima or saddles. RPBE has no dispersion term, so can put a state that dispersion binds, as it does a large adsorbed molecule, far too high. Short launches in RPBE start each run, seed its spins, and print the charges of r²SCAN+rVV10's orbitals, which they then hold still. Their energies and forces, of which VASP can warn, aren't used. HSE06's exact exchange is on VASP's coarser grid (PRECFOCK = Fast), which by an estimate puts about 1% of such cases off by 0.02 to 0.05 eV, or over 10% of a small value.", "search": "Paths were searched with the potential PET-MAD (PET-MAD-S 1.6, learned from r²SCAN without spin), with D3(BJ) added. From 2 choices of reacting atoms it relaxed 96 poses with the bonds half made, tried to climb from 2 of them to saddles, and drove the bonds from 10 other starts, and found 10 paths, repeats included. 4 of the lowest paths were then tried in DFT. The record gives one that runs downhill from the gas if there is one, and otherwise the lowest, preferring those without side reactions. Each saddle has a negative curvature in DFT, and was followed down on both sides. A lower path, or another reaction altogether, may exist. Any barrier between the gas and the path's start wasn't searched for in DFT. Beside those counts, a second search from 22 new starts, with another learned potential, offered DFT two further paths. The lowest product was also sought by a second search, from new starts.", "clusters": "A value “on a cluster” is the slab's in HSE06-D3(BJ), plus the named method's less HSE06-D3(BJ)'s on CH16F2Ge9, which is cut from each structure around the reacting atoms, with H on its 12 cut bonds. A gas is its own cluster. Those runs are PySCF's, all-electron and scalar-relativistic (X2C), with density fitting and no counterpoise correction. The functionals are in x2c-TZVPPall with added diffuse functions, and the VV10 and rVV10 terms are evaluated on densities that were converged without them. Whatever the cluster leaves out, such as most of a molecule's binding by dispersion, stays the hybrid's. As a test of the cut, the change from r²SCAN+rVV10 to HSE06-D3(BJ) in the barrier differs by 0.02 eV between cluster and slab, or 5% of that value. In six steps of deposition, ωB97M-V's values on a cluster lay a mean 0.07 eV (6%) from its values on the whole slab in our DFT code, mostly binding more, and 0.19 eV (25%) for one adsorption.", "zero_point_terms": "They are harmonic, from the vibrations of 13 atoms at and around the reacting bonds, with all the others held. DFT's are from central differences of 0.03 Å, which soften the turning of an X–H, so that a free H₂'s or HF's reads up to about 200i cm⁻¹. "}, "known_errors": ["Where 17 saddles from the same search were set against experiments, mostly for small molecules on silicon and metals, r²SCAN+rVV10's energy from the gas was off by 0.38 eV on average (70% of their mean size), and too low in 16. Against seven measured activation energies of eliminations from silanes, halodisilanes and germanes in the gas, r²SCAN+rVV10 with zero-point terms was off by 0.18 eV on average (8%), and missed our mark on the changes between like reactions (0.28 eV off, or about 100% of their mean size). On those molecules ωB97M-V (7%) and CCSD(T) (5%) met our marks. These checks, and any counts of repeated searches, are from calculations in our DFT code, another code. The quickest 26 of 28 steps that were searched afresh in both codes had the same sort of outcome, though in one a search found only a part of the path. Their r²SCAN+rVV10 barriers and other energies differed by a mean 0.018 eV (under 2%), and by at most 0.05 eV but for two reaction energies (0.13 and 0.28 eV), whose searches probably found different products. The other 2 weren't compared.", "In a random 44 steps with a whole barrier, a harder search from another seed moved that by a mean 0.04 eV (3%), and lowered no highest saddle by over 0.05 eV, but in two it found only a barrier 0.3 or 0.5 eV (5 or 48%) higher. Of eight with a partial or stray path, it lowered one by 1.05 eV (75% of those barriers' mean). Of 11 with no barrier, it gave a saddle in one. ", "Energies are electronic ones, extrapolated to no smearing, with no zero-point, thermal or entropy terms and no spin–orbit coupling. They hold for this slab and coverage, and the slab's size wasn't varied for this case."], "reacting_bonds": {"mechanism_searched": "The bond parts, and CF₂ bridges its two atoms.", "site_and_mechanism": "directly", "bonds_to_form": ["Ge49–C81", "Ge41–C81"], "bonds_to_break": ["Ge49–Ge41"]}, "outcome": "One saddle was found on the path.", "values": [{"quantity": "barrier", "definition": "The energy of the saddle less that of the path's start.", "eV": {"r²SCAN+rVV10": 0.4, "HSE06-D3(BJ)": 0.6, "rev-vdW-DF2": 0.35, "RPBE": 0.59, "ωB97M-V on a cluster": 0.96}, "agreement": "The slab's 3 methods with dispersion span 0.25 eV, or 62% of r²SCAN+rVV10's value.", "zero_point_term_to_add_eV": {"r²SCAN+rVV10": 0.02}}, {"quantity": "saddle's energy from the gas", "definition": "The energy of the saddle less that of the reactants apart. It's negative where the saddle lies below the gas's level.", "eV": {"r²SCAN+rVV10": 0.18, "HSE06-D3(BJ)": 0.42, "rev-vdW-DF2": 0.17, "RPBE": 0.82, "ωB97M-V on a cluster": 0.77}, "agreement": "The slab's 3 methods with dispersion agree on the sign, and span 0.25 eV, or 139% of r²SCAN+rVV10's value. RPBE, without dispersion, has the same sign as r²SCAN+rVV10.", "zero_point_term_to_add_eV": {"r²SCAN+rVV10": 0.05}}, {"quantity": "reverse barrier", "definition": "The energy of the saddle less that of the path's end.", "eV": {"r²SCAN+rVV10": 1.7, "HSE06-D3(BJ)": 1.82, "rev-vdW-DF2": 1.52, "RPBE": 1.46, "ωB97M-V on a cluster": 2.07}, "agreement": "The slab's 3 methods with dispersion span 0.30 eV, or 18% of r²SCAN+rVV10's value.", "zero_point_term_to_add_eV": {"r²SCAN+rVV10": -0.05}}, {"quantity": "largest rise", "definition": "Each method's own largest rise from one state to a later one, between the reactants and the products, among the states that it calculated. In r²SCAN+rVV10 it's from the path's start to the saddle.", "eV": {"r²SCAN+rVV10": 0.4, "HSE06-D3(BJ)": 0.6, "rev-vdW-DF2": 0.35, "RPBE": 0.82, "ωB97M-V on a cluster": 0.96}, "agreement": "The slab's 3 methods with dispersion span 0.25 eV, or 62% of r²SCAN+rVV10's value.", "zero_point_term_to_add_eV": {"r²SCAN+rVV10": 0.02}}, {"quantity": "adsorption energy", "definition": "The energy of the path's start less that of the reactants apart. It's negative where the gas binds, before it reacts. Only places near the reacting sites were searched.", "eV": {"r²SCAN+rVV10": -0.22, "HSE06-D3(BJ)": -0.18, "rev-vdW-DF2": -0.18, "RPBE": 0.22, "ωB97M-V on a cluster": -0.19}, "agreement": "The slab's 3 methods with dispersion agree on the sign, and span 0.04 eV, or 18% of r²SCAN+rVV10's value. RPBE, without dispersion, has the opposite sign to r²SCAN+rVV10.", "zero_point_term_to_add_eV": {"r²SCAN+rVV10": 0.04}}, {"quantity": "reaction energy", "definition": "The energy of the path's end less that of the reactants apart. It's negative where the step releases energy. The product is the minimum in which this path ends, and may not be the lowest.", "eV": {"r²SCAN+rVV10": -1.52, "HSE06-D3(BJ)": -1.4, "rev-vdW-DF2": -1.35, "RPBE": -0.65, "ωB97M-V on a cluster": -1.3}, "agreement": "The slab's 3 methods with dispersion agree on the sign, and span 0.17 eV, or 11% of r²SCAN+rVV10's value. RPBE, without dispersion, has the same sign as r²SCAN+rVV10.", "zero_point_term_to_add_eV": {"r²SCAN+rVV10": 0.1}}], "rate_constants": {"about": "log₁₀ of rates in s⁻¹ over one saddle at one site, by harmonic transition-state theory. Each takes its method's energies, and r²SCAN+rVV10's quantum vibrations of the atoms that the zero-point terms cover, with those under 50 cm⁻¹ raised to that. The spread is that of the methods with dispersion. It isn't the whole error, since tunnelling, other paths, anharmonic motion and the other atoms' entropy are left out. None is given where a barrier is too low for the theory, or from a molecule that the method binds by under 3kT. They haven't been checked against measurements, and aren't rates of growth or etching.", "tables": [{"of": "From the gas over the saddle. It's for a free site and an ideal gas at 1 Torr, and holds while adsorbed molecules mostly desorb again. None is given where they would mostly fill the site.", "rates": [{"celsius": 25, "log10_per_second": {"r²SCAN+rVV10": -3.3, "HSE06-D3(BJ)": -7.3, "rev-vdW-DF2": -3.1, "RPBE": -14.0, "ωB97M-V on a cluster": -13.2}, "spread_in_decades": 10.1}, {"celsius": 250, "log10_per_second": {"r²SCAN+rVV10": -1.5, "HSE06-D3(BJ)": -3.8, "rev-vdW-DF2": -1.4, "RPBE": -7.6, "ωB97M-V on a cluster": -7.1}, "spread_in_decades": 5.7}, {"celsius": 600, "log10_per_second": {"r²SCAN+rVV10": -0.3, "HSE06-D3(BJ)": -1.7, "rev-vdW-DF2": -0.3, "RPBE": -4.0, "ωB97M-V on a cluster": -3.7}, "spread_in_decades": 3.4}]}, {"of": "From the path's start over the saddle. The molecule can desorb instead, so this doesn't rank gases by how readily they react.", "rates": [{"celsius": 25, "log10_per_second": {"r²SCAN+rVV10": 4.2, "HSE06-D3(BJ)": 0.8, "rev-vdW-DF2": 5.1, "RPBE": null, "ωB97M-V on a cluster": -5.2}, "spread_in_decades": 10.3}, {"celsius": 250, "log10_per_second": {"r²SCAN+rVV10": 7.1, "HSE06-D3(BJ)": 5.2, "rev-vdW-DF2": 7.6, "RPBE": null, "ωB97M-V on a cluster": 1.8}, "spread_in_decades": 5.8}]}, {"of": "Backwards from the path's end over the saddle.", "rates": [{"celsius": 25, "log10_per_second": {"r²SCAN+rVV10": -15.1, "HSE06-D3(BJ)": -17.1, "rev-vdW-DF2": -12.0, "RPBE": -11.0, "ωB97M-V on a cluster": -21.3}, "spread_in_decades": 9.3}, {"celsius": 250, "log10_per_second": {"r²SCAN+rVV10": -2.8, "HSE06-D3(BJ)": -4.0, "rev-vdW-DF2": -1.1, "RPBE": -0.5, "ωB97M-V on a cluster": -6.4}, "spread_in_decades": 5.3}, {"celsius": 600, "log10_per_second": {"r²SCAN+rVV10": 3.7, "HSE06-D3(BJ)": 3.0, "rev-vdW-DF2": 4.8, "RPBE": 5.1, "ωB97M-V on a cluster": 1.6}, "spread_in_decades": 3.2}]}]}, "notes": ["A separate search over sites and conformers found no product of this equation alone that lies more than 0.05 eV below this path's."], "states": {"about": "All of these are r²SCAN+rVV10's, unless a key names another method. An atom's number is its place in the cell, and a bonded neighbour is any atom within about 1.3 times the sum of the covalent radii, which at a saddle can be a mere contact. Energies count from the surface before the step, with any arriving gas far away. An imaginary wavenumber is from DFT's curvature along a direction that the optimiser's model gave, so its size is roughly a lower limit. Stiff vibrations are the harmonic ones above 1300 cm⁻¹, of the atoms around the reacting bonds alone. A slab's gap and edges are those of the whole thin slab at its k-points, surface states and underside included, so they aren't the material's own. Those points omit Γ, so they can overstate even the slab's gap, and serve only to compare states. Where a molecule has no bound empty level, its LUMO is a state of its box. The dipole is the whole cell's, and is positive where its positive end is on top. Bader's charges are left out where their basins were doubtful, and on a slab with covalent bonds between like atoms, where their signs can mislead. Hirshfeld's are on another scale, and are usually several times smaller. ", "in_order": [{"state": "the surface before the step", "is": "a minimum", "lengths_Å": {"Ge49–Ge41": 2.45}, "stiff_vibrations_per_cm": [2051, 2074, 2078], "bonded_neighbours_Å": {"Ge41": "Ge36 2.44, Ge49 2.45, Ge56 2.45, Ge33 2.48", "Ge49": "H73 1.54, Ge41 2.45, Ge42 2.45, Ge52 2.50"}, "hirshfeld_charges_e": {"Ge41": 0.0, "Ge49": 0.06}, "gap_eV": {"r²SCAN+rVV10": 1.38, "HSE06-D3(BJ)": 1.75}, "band_edges_from_the_vacuum_eV": {"r²SCAN+rVV10": {"highest_filled": -4.93, "lowest_empty": -3.54}, "HSE06-D3(BJ)": {"highest_filled": -5.11, "lowest_empty": -3.36}}, "dipole_e_Å": -0.02}, {"state": "the arriving gas", "is": "a molecule of CF₂", "bonded_neighbours_Å": {"C81": "F83 1.31, F82 1.31"}, "hirshfeld_charges_e": {"C81": 0.11}, "homo_lumo_gap_eV": {"r²SCAN+rVV10": 4.25, "HSE06-D3(BJ)": 5.7}}, {"state": "the path's start", "is": "a minimum", "energy_eV": -0.22, "lengths_Å": {"Ge49–C81": 3.76, "Ge41–C81": 3.52, "Ge49–Ge41": 2.45}, "stiff_vibrations_per_cm": [2066, 2075, 2091], "bonded_neighbours_Å": {"Ge41": "Ge49 2.45, Ge56 2.45, Ge36 2.46, Ge33 2.48", "Ge49": "H73 1.54, Ge41 2.45, Ge42 2.45, Ge52 2.49", "C81": "F82 1.31, F83 1.31"}, "hirshfeld_charges_e": {"Ge41": -0.01, "Ge49": 0.05, "C81": 0.15}, "gap_eV": {"r²SCAN+rVV10": 1.26, "HSE06-D3(BJ)": 1.74}, "dipole_e_Å": 0.03}, {"state": "the saddle", "is": "a saddle", "energy_eV": 0.18, "lengths_Å": {"Ge49–C81": 2.55, "Ge41–C81": 2.04, "Ge49–Ge41": 2.73}, "angles_deg": {"Ge41–Ge49–C81": 45, "Ge49–Ge41–C81": 63}, "imaginary_wavenumber_per_cm": 234, "stiff_vibrations_per_cm": [2019, 2073, 2087], "bonded_neighbours_Å": {"Ge41": "C81 2.04, Ge56 2.46, Ge33 2.50, Ge36 2.62, Ge49 2.73", "Ge49": "H73 1.55, Ge42 2.45, Ge52 2.47, Ge41 2.73", "C81": "F82 1.33, F83 1.34, Ge41 2.04"}, "hirshfeld_charges_e": {"Ge41": 0.07, "Ge49": 0.05, "C81": 0.09}, "gap_eV": {"r²SCAN+rVV10": 1.2, "HSE06-D3(BJ)": 1.54}, "dipole_e_Å": -0.05}, {"state": "the path's end", "is": "a minimum", "energy_eV": -1.52, "lengths_Å": {"Ge49–C81": 1.98, "Ge41–C81": 2.03, "Ge49–Ge41": 3.39}, "stiff_vibrations_per_cm": [2053, 2079, 2112], "bonded_neighbours_Å": {"Ge41": "C81 2.03, Ge56 2.43, Ge33 2.46, Ge36 2.48", "Ge49": "H73 1.54, C81 1.98, Ge42 2.44, Ge52 2.47", "C81": "F82 1.38, F83 1.40, Ge49 1.98, Ge41 2.03"}, "hirshfeld_charges_e": {"Ge41": 0.06, "Ge49": 0.12, "C81": 0.03}, "gap_eV": {"r²SCAN+rVV10": 1.43, "HSE06-D3(BJ)": 1.79}, "dipole_e_Å": -0.13}]}, "structures": {"about": "Positions in Å of the reacting groups and the atoms that hold them, with the vacuum along +z. The minima and saddles are r²SCAN+rVV10's. The slab is periodic in its plane, so two bonded atoms may be printed a cell apart.", "the path's start": "Ge33 2.83 5.66 12.75; Ge36 5.65 2.84 12.47; Ge41 4.32 4.16 14.06; Ge42 7.15 6.99 14.01; Ge49 6.21 5.12 15.28; Ge52 7.97 3.35 15.27; Ge56 3.37 2.27 15.29; H73 5.89 5.49 16.74; C81 2.85 5.68 16.87; F82 2.12 4.94 17.66; F83 3.57 6.41 17.68", "the saddle": "Ge33 2.79 5.67 12.73; Ge36 5.63 2.93 12.56; Ge41 4.13 4.23 14.27; Ge42 7.17 6.96 13.98; Ge49 6.44 5.11 15.41; Ge52 8.06 3.24 15.26; Ge56 3.31 2.18 15.36; H73 6.46 5.60 16.88; C81 3.96 5.43 15.90; F82 3.93 5.01 17.16; F83 4.15 6.75 15.93", "the path's end": "Ge33 2.76 5.65 12.69; Ge36 5.66 2.92 12.56; Ge41 4.09 4.11 14.06; Ge42 7.26 6.99 14.00; Ge49 6.79 5.32 15.72; Ge52 8.13 3.28 15.34; Ge56 3.24 2.18 15.28; H73 7.12 5.89 17.11; C81 4.81 5.18 15.63; F82 4.29 4.68 16.80; F83 4.31 6.48 15.55"}, "run_times": ["search for the step's paths with the learned potential PET-MAD and D3(BJ) (83 atoms): 1,154 s on 16 vCPUs (AMD EPYC).", "starts for a second search with the learned potential PET-MAD and D3(BJ) (83 atoms): 185 s on 8 vCPUs (AMD EPYC).", "searches for saddles and their ends with a learned potential, and not DFT (83 atoms): 83 s on one shared H100.", "single points on a second search's paths with the learned potential PET-MAD and D3(BJ) (83 atoms): 42 s on 4 vCPUs (AMD EPYC).", "search for the lowest product with the learned potential PET-MAD and D3(BJ) (83 atoms): 230 s on 16 vCPUs (AMD EPYC).", "first guesses at the step's saddles with the learned potential PET-MAD and D3(BJ) (83 atoms): 174 s on 16 vCPUs (AMD EPYC).", "relaxations with a learned potential, and not DFT (83 atoms): 18 s on one shared H100.", "checks of the proposed structures with the learned potential PET-MAD and D3(BJ) (83 atoms): 12 s on 8 vCPUs (Intel Xeon).", "single points of a molecule or a capped cluster in HSE06-D3(BJ), ωB97M-V, r²SCAN+rVV10, in a triple-zeta basis, in PySCF (25 atoms): 311 s on 16 vCPUs (AMD EPYC).", "single points of a molecule or a capped cluster in HSE06-D3(BJ), ωB97M-V, r²SCAN+rVV10, in a triple-zeta basis, in PySCF (3 atoms): 28 s on 8 vCPUs (AMD EPYC).", "single points of a molecule or a capped cluster in HSE06-D3(BJ), ωB97M-V, r²SCAN+rVV10, in a triple-zeta basis, in PySCF, 3 runs (28 atoms): 292 to 334 s each on 32 vCPUs (AMD EPYC)."]}